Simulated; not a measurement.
{"formula": "Sb2(SO4)3", "space_group": "P2_1/c", "property": "point defect", "of": {"defect": "C on O's site", "site": ["O", "4e", 0.1551, 0.5606, 0.3989]}, "method": {"name": "r²SCAN supercell at one k-point, searched from several starting structures in PBEsol, relaxed in VASP, given its energies by single points in our DFT code, corrected for its size, and set against HSE06's band edges", "program": "VASP 6.6.1 for the supercells' structures, with our DFT code for their energies, our DFT code for the band edges and the permittivity, and pydefect 0.10.1 for the correction", "known_error": "Twenty-four acceptors' levels were 0.26 eV from measured ones on average, and mostly too deep; formation energies were 0.5 eV off for Schottky and Frenkel pairs, nearly all in halides, and a like calculation of neutral oxygen vacancies was 0.8 eV off. All those tests but the oxygen vacancies' had VASP's energies for the supercells, and not our DFT code's. The cells weren't relaxed again in our DFT code, which would usually change the energies only slightly. A capture's relaxation and emission peak are more sensitive to that."}, "notes": ["The remaining notes are on the crystal's structure and ground state.", "The gap in r²SCAN is typically 20 to 30% too narrow, by our tests.", "With spin–orbit coupling a gap in r²SCAN is usually too narrow, so it needn't be nearer the real one than the gap without."], "caution": "Some of these results are doubtful; see the notes after them.", "values": {"host_band_gap_eV": 5.58, "stable_charges": [2, 0, -2], "further_charges_may_be_stable": true, "transition_levels": [{"charges": "+2/0", "above_valence_band_eV": 2.54, "below_conduction_band_eV": 3.04}, {"charges": "0/-2", "above_valence_band_eV": 2.93, "below_conduction_band_eV": 2.65}], "formation_energy_with_fermi_level_at_valence_band_top_eV": {"+2": null, "+1": 1.67, "0": 4.15, "-1": 7.45, "-2": 10.0}, "formation_energy_with_fermi_level_in_mid_gap_eV": 4.15, "growth_for_these_energies": {"favours_the_defect": "most", "chemical_potentials_from_elements_at_0_K_eV": {"C": -0.63, "O": -1.73}, "in_equilibrium_with": ["elemental S", "solid Sb₂O(SO₄)₂ from the Materials Project", "solid CO₂ from the Materials Project"]}}, "structure": {"cell": {"a": 13.169, "b": 4.822, "c": 17.804, "beta": 126.43}, "sites": [["Sb", "4e", 0.1223, 0.1969, 0.4429], ["Sb", "4e", 0.3487, 0.0552, 0.7793], ["S", "4e", 0.1625, 0.6297, 0.6091], ["S", "4e", 0.1779, 0.6759, 0.3306], ["S", "4e", 0.4419, 0.0574, 0.6123], ["O", "4e", 0.0524, 0.5058, 0.5981], ["O", "4e", 0.0948, 0.5537, 0.2387], ["O", "4e", 0.1551, 0.5606, 0.3989], ["O", "4e", 0.1361, 0.5912, 0.0705], ["O", "4e", 0.1702, 0.5248, 0.8338], ["O", "4e", 0.2072, 0.057, 0.0666], ["O", "4e", 0.2712, 0.641, 0.7112], ["O", "4e", 0.3128, 0.5882, 0.3714], ["O", "4e", 0.3184, 0.0663, 0.5193], ["O", "4e", 0.4339, 0.5474, 0.1851], ["O", "4e", 0.4701, 0.1115, 0.3938], ["O", "4e", 0.4849, 0.1422, 0.1313]], "relaxed_in": "r²SCAN", "starting_structure": "a calculated one from the Open Quantum Materials Database"}, "ground_state": {"method": "r²SCAN", "program": "our DFT code", "energy_above_hull_meV_per_atom": 0, "magnetic_order": "none"}, "notes_on_the_results": {"notes": ["Charges from +2 to −2 were calculated, in a supercell of 136 atoms whose images lie 9.6 Å apart. There, at one mean-value k-point, away from Γ, VASP relaxed 19 defect structures with PBEsol, and then, with r²SCAN, the best at each charge that the defect held. A relaxation stops, often at its first step in the second functional, once it is predicted to gain under 4 meV more in the first or 8 meV in the second, and that gain is counted. One that runs out of steps may have up to 50 meV left. The size correction (after Kumagai and Oba) uses a static permittivity of 17 to 26 by axis. Of three sites it is on the one that is lowest at a charge of −2, by 0.52 and 0.61 eV in PBEsol. Its other charges were started only there, and on another site its levels may differ. Of the twelve sites that O has, only three were calculated.", "Aligned by the mean electrostatic potential, HSE06's valence-band top lies 0.58 eV below r²SCAN's, and its conduction-band bottom 0.33 eV above r²SCAN's, whose gap is 4.67 eV with the supercell's settings. These values leave out spin–orbit coupling, which narrows the ground state's gap by 0.11 eV. Unless it is said below, a deep level stays put while those edges move, so its depth changes by that edge's shift.", "The formation energies and levels are from single points in our DFT code with r²SCAN, at the same k-point, on the structures that VASP relaxed: the perfect cell's and the defect's at charges of +2, +1, 0, −1 and −2. The elements' energies are our DFT code's too, as the chemical potentials are. The structures, the spins, the orbitals that decide which states count and the relaxation that follows a capture are VASP's. So are r²SCAN's own gap and band edges above, and the energy by which the perfect crystal traps a carrier, which therefore compares only roughly with the energies here.", "The level (+2/0) takes more than one electron at once, but there the charge +1 lies 0.06 eV higher, so near that a negative U isn't shown. The level (0/−2) takes more than one electron at once (negative U), and there the charge −1 lies 0.37 eV higher.", "At a charge of −2, it has 1 S at 1.62 Å and 2 Sb at 2.08 to 2.13 Å, where O had 1 S at 1.52 Å and 1 Sb at 2.07 Å, and one Sb atom has moved 1.0 Å towards the defect's site. At a charge of 0, it has 1 O at 1.19 Å, where O had 1 S at 1.52 Å and 1 Sb at 2.07 Å (of which 1 Sb is now 2.28 Å away and 1 S is now 2.01 Å away), and lies 0.6 Å off the site, and one S atom has moved 1.3 Å off its site. At a charge of +2, it has 1 O at 1.13 Å, where O had 1 S at 1.52 Å and 1 Sb at 2.07 Å (of which 1 Sb is now 2.56 Å away and 1 S is now 3.18 Å away), and lies 0.9 Å off the site, and one S atom has moved 2.0 Å away from the defect's site.", "O₂ is taken as no richer than at 1000 K and 1 bar, and all else is at 0 K. With the Fermi level near enough to the valence-band top, or less than 0.58 eV below the conduction-band bottom, its energy is below zero, so it would form until it had pushed the Fermi level back.", "Only the nearest neighbours are listed, so longer bonds may be left out. HSE06 often makes so wide a gap too narrow, by a few tenths of an eV or, in the widest, by over 2 eV, so levels may lie further from one edge or both than is given, and one just inside the true gap may be missed. The edges' error also passes into the formation energies of charged states, and of those with a shallow or localised carrier.", "With two or more holes, this defect may have a lower structure than the search found, since the atoms around it can then bond or move in more ways than were tried. So the values that this is likeliest to change aren't given, and the others are for the structures that were found.", "The remaining notes are on the crystal's structure and ground state.", "The ground state's band edges weren't searched for again with spin–orbit coupling, so its gap with that may be too wide."]}, "run_times": {"this_property": ["Our DFT code, r²SCAN single point (68 atoms, 12 k-points): 13 s on 16 vCPUs (AMD EPYC).", "Our DFT code, HSE06 single point with band energies (68 atoms, 8 k-points, bands at 1 k-point): 5.2 min on 32 vCPUs (AMD EPYC).", "Our DFT code, r²SCAN single point with band energies (68 atoms, 30 k-points, bands at 4 k-points): 21 s on 16 vCPUs (AMD EPYC).", "Our DFT code, r²SCAN DFPT Γ-point phonons, permittivity and Born charges with their ground state (68 atoms, 12 k-points, further k-points of its own for the field's response): 7.2 min on 16 vCPUs (AMD EPYC).", "pydefect, finite-size charge corrections, 23 runs: 2 to 4 s each on 4 vCPUs, summing to 58 s.", "Our DFT code, r²SCAN single point, 6 runs (136 atoms, 1 k-point): from 56 s (charged cell) to 6.0 min (spin-polarised, charged cell) on 4 vCPUs (Intel Xeon), summing to 12 min.", "Its runs, timed or not, include those on the perfect crystal, and any on an element, but not those behind its hull of competing phases."]}}